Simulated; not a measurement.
{"formula": "FeRhNbO6", "space_group": "P4_2nm", "property": "magnetic ordering temperature, exchange couplings and magnons", "method": {"name": "r²SCAN+U (U = 2.5 eV on Fe) fit to collinear orders' energies, with a classical Monte Carlo", "program": "The DFT code and UppASD 6.0.2", "known_error": "On oxides and fluorides with a U it was mostly too low, and came within a quarter of the measured ordering temperature for 7 of 9 in our first test but only 1 of 11 in a second, where it gave 0.1 to 2 times the measured one, and it was far too high for a ferromagnetic iodide."}, "notes": ["These values belong to the calculated collinear order, which may well not be the real one, and another order would have others.", "The couplings are from the energies of collinear orders, with the relaxed crystal held. 14 runs were made, in cells of up to 36 atoms. The k-meshes have 96 to 192 points.", "The Curie–Weiss temperature is much rougher than an ordering temperature, and can have the wrong sign where couplings compete.", "A coupling's neighbours are the number of such pairs that an atom of its first site has, on average.", "With the same couplings, quantum spins S would have mean-field and Curie–Weiss temperatures (S + 1)/S times as large as these classical ones.", "With a U the couplings and magnons may still be too strong. Classical spins order too low, which can hide that in the temperature.", "The remaining notes are on the crystal's structure and ground state.", "r²SCAN+U can choose the wrong magnetic order, or give one to a crystal that really has none."], "caution": "Some of these results are doubtful; see the notes after them.", "structure": {"cell": {"a": 4.637, "c": 9.157}, "sites": [["Fe", "2a", 0, 0, 0], ["Rh", "2a", 0, 0, 0.3327], ["Nb", "2a", 0, 0, 0.6627], ["O", "4c", 0.1971, 0.1971, 0.1688], ["O", "4c", 0.1974, 0.1974, 0.502], ["O", "4c", 0.201, 0.201, 0.8291]], "relaxed_in": "r²SCAN+U (U = 2.5 eV on Fe)", "starting_structure": "a calculated one from the Alexandria database"}, "values": {"neel_temperature_K": 138, "mean_field_temperature_K": 179, "curie_weiss_temperature_K": 101, "model_keeps_the_order": true, "magnon_bandwidth_meV": 36, "fastest_magnon_speed_km_per_s": 6.2, "slowest_magnon_speed_km_per_s": 4.7, "mean_spins_with_what_they_induce_μB": {"Fe": 4.0}, "chief_couplings": [{"pair": "Fe–Fe", "distance_Å": 4.64, "neighbours": 4, "spins": "opposed", "J_meV": -2.9}, {"pair": "Fe–Fe", "distance_Å": 5.63, "neighbours": 4, "spins": "parallel", "J_meV": 8.0}, {"pair": "Fe–Fe", "distance_Å": 5.63, "neighbours": 4, "spins": "opposed", "J_meV": 0.49}, {"pair": "Fe–Fe", "distance_Å": 6.56, "neighbours": 2, "spins": "parallel", "J_meV": 2.1}, {"pair": "Fe–Fe", "distance_Å": 9.16, "neighbours": 2, "spins": "opposed", "J_meV": -0.17}]}, "ground_state": {"method": "r²SCAN+U", "program": "dft", "energy_above_hull_meV_per_atom": 88, "magnetic_order": "antiferromagnetic", "kind_of_order_is_decided_in_this_method": false}, "notes_on_the_results": {"notes": ["They are fitted to E = −Σ J e·e over pairs of unit vectors, so a positive J favours parallel spins. There are 5 couplings, out to 9.2 Å, which take in those of longer bonds. The fit has no separate term for 3 bonds within that reach, the shortest at 6.56 Å, so their couplings are either missing or taken in by others. The fit misses the energies by 0.11 meV per spin, where those energies span 44 meV per spin. In this method it is a metal, whose couplings can reach much further than these cells show, so the fit is rougher than an insulator's.", "All of one atom's couplings add up to: Fe +46.3 meV. In such a sum each counts as positive where it favours this order. In the model, parallel spins lie 10 meV per spin above this order, with the structure held.", "In the model this order is stable against every small turn, so no spiral, canting or other order lies lower.", "The magnons are from linear spin-wave theory without anisotropy. The higher magnons would be broadened by the electrons' spin flips.", "The remaining notes are on the crystal's structure and ground state.", "The magnetic order is undecided, since the lowest states are too close to rank with confidence.", "The crystal has moments on Rh, which has no U, and in our tests on such compounds so narrow a gap in r²SCAN+U was typically a seventh of HSE06's.", "The ground state leaves out spin–orbit coupling, which is strong on Rh, and can change or remove the moments, and with them the order and any gap."]}, "run_times": {"this_property": ["r²SCAN+U single point, 13 runs (spin-polarised): from 19 s (18 atoms, 192 k-points) to 83 s (36 atoms, 120 k-points) on 16 vCPUs (AMD EPYC), summing to 10 min.", "r²SCAN+U single point (18 atoms, 192 k-points, spin-polarised): 42 s on 4 vCPUs (AMD EPYC).", "UppASD, classical Heisenberg Monte Carlo temperature scan with the model's ground state and spin waves (4 spins and 32 couplings per cell, supercells of some thousands of spins): 19 s on 16 vCPUs (AMD EPYC).", "Together these used 2.8 vCPU-hours."]}}